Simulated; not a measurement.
{"material": "LiSr2Ge3", "space_group": "Fmmm (69)", "method": "Plane-wave PAW DFT in our DFT code, on a perfect, fully ordered crystal, which may really be disordered, or stable only at another pressure or temperature. The main method, r²SCAN, relaxed it at 0 K within its space group, and searched its primitive cell for a lower electronic or magnetic state. Its Fermi surface is in r²SCAN, PBEsol, LAK (the meta-GGA of Lebeda, Aschebrock and Kümmel), HSE06 and r²SCAN with spin–orbit coupling, all from that structure and any moments, with no further search. Spin–orbit coupling is left out unless it's named. The interpolated bands were cut into sheets at a row of energies, for a thermal mean at 295 K, and Chambers's formula was summed over the electrons' semiclassical orbits on them, without magnetic breakdown. Except in any section on phonons, the scattering isn't calculated. Every state is assumed to have either the same mean free path λ or the same relaxation time, whose size then cancels from the weak-field Hall coefficient.", "definitions": "The Hall tensor R is that of E = (R B) × J, and is negative for electrons. Its mean is a third of its trace. The Hall density is 1/|eR|, from that mean, and counts the carriers only for a single round pocket. ρλ is the resistivity times an equal path, and its mean is that of the mean conductivity. The Hall mobility is the size of the mean R over the mean resistivity, so in an anisotropic metal it mixes directions. It's left out where the anisotropy is extreme, or puts it above the mobility for every choice of axes. The ballistic conductance is per area of the named plane. x lies along a, y in the plane of a and b, and z at right angles to both.", "tests": "Our tests, as shares of a Hall tensor's largest component (or of 0.5e-10 m³/C, if that is more), for assumed scattering: in the main method, finer meshes and sheets moved about 4,000 metals' tensors at 0 K by a median 0.3%, about one in 100 by over 10%, and the worst by 56%. Our own sum over the triangles stands in for the orbits where the usual sheets failed, where ρλ differs over tenfold between directions, or where the tensors at 0 and 295 K lie very far apart. In PBEsol, VASP with BoltzTraP2 repeated 131 cells of up to 8 atoms within a median 2.5% for equal paths and 5% for equal times, though a tenth were over about 20% off, and the worst 73%. The finer settings moved the mean transverse magnetoresistance at 100 T nm by a median 0.3% of itself and up to 20%, where it's over 0.001%. HSE06's k-mesh is twice as coarse as the others', and neither it nor the phonons' meshes were tested.", "lab_check": "Our Hall coefficients missed their lab check, which was fixed beforehand for equal paths. In 15 nonmagnetic compounds at room temperature, two of them silicides and none an aluminide, the main method's differed from the measured ones by a median 59%, with one sign wrong, and 5 of 14 elements' signs were wrong too. For equal times the compounds' differed by 57%, with no sign wrong. With the phonons' own scattering they differed by 39%, with no sign wrong, in the 14 that gave a value. Most of the measurements are of films or were read off figures, and three doubtful ones were left out. Other studies of three of our worst misses, which we looked for only afterwards, differ from those used by up to tenfold and lie nearer to ours, so these figures may overstate our errors up to twofold.", "doubts": ["Some of these results are doubtful; see the notes after them."], "with_the_phonons'_scattering": "Its phonons weren't calculated, so its stability is unchecked too.", "Hall_coefficient_at_295_K_for_assumed_scattering_1e-10_m3_C": {"r²SCAN": {"equal_mean_free_paths": {"field along a": -19.5, "field along b": -35.5, "field along c": 35.1, "mean": -6.62}, "equal_relaxation_times": {"field along a": -3.96, "field along b": -19.3, "field along c": 59.3, "mean": 12.0}}, "PBEsol": {"equal_mean_free_paths": {"field along a": -17.6, "field along b": -39.7, "field along c": 4.71, "mean": -17.5}, "equal_relaxation_times": {"field along a": -0.562, "field along b": -26.1, "field along c": 27.9, "mean": 0.414}}, "LAK": {"equal_mean_free_paths": {"field along a": -17.3, "field along b": -32.9, "field along c": 40.5, "mean": -3.23}, "equal_relaxation_times": {"field along a": -4.31, "field along b": -19.0, "field along c": 57.9, "mean": 11.6}}, "HSE06": {"equal_mean_free_paths": {"field along a": -16.0, "field along b": -32.0, "field along c": 35.3, "mean": -4.22}, "equal_relaxation_times": {"field along a": -4.58, "field along b": -20.0, "field along c": 44.6, "mean": 6.67}}, "r²SCAN with spin–orbit coupling": {"equal_mean_free_paths": {"field along a": -19.2, "field along b": -34.8, "field along c": 35.4, "mean": -6.2}, "equal_relaxation_times": {"field along a": -3.87, "field along b": -18.8, "field along c": 62.0, "mean": 13.1}}}, "its_mean_for_equal_paths": {"sign": "All 5 methods with a value have it negative, though they share that assumption.", "range_across_methods_1e-10_m3_C": 14.3, "as_percent_of_their_mean_size": 190.0, "equal_times_give_the_opposite_sign_in": ["r²SCAN", "PBEsol", "LAK", "HSE06", "r²SCAN with spin–orbit coupling"]}, "by_band_in_r²SCAN_for_equal_paths": {"about": "The bands near the Fermi level, upwards in energy, but for those with next to no part. Two that a screw axis sticks together on a face of the zone count as one.", "bands": [{"percent_of_the_conductivity": 47.7, "part_of_the_mean_Hall_coefficient_1e-10_m3_C": 27.3}, {"percent_of_the_conductivity": 50.9, "part_of_the_mean_Hall_coefficient_1e-10_m3_C": -31.3}, {"percent_of_the_conductivity": 1.4, "part_of_the_mean_Hall_coefficient_1e-10_m3_C": -2.61}]}, "magnetoresistance": {"about": "The rise of the resistivity in a field, in % and to no finer than 0.001, for equal paths. It depends only on the field times the path. A mean is over fields and currents along x, y and z. These values have no lab check.", "transverse_mean": {"r²SCAN": {"100 T nm": 1.1, "1000 T nm": 44.0}, "PBEsol": {"100 T nm": 1.8, "1000 T nm": 49.0}, "LAK": {"100 T nm": 0.98, "1000 T nm": 45.0}, "HSE06": {"100 T nm": 0.93, "1000 T nm": 43.0}, "r²SCAN with spin–orbit coupling": {"100 T nm": 0.99, "1000 T nm": 44.0}}, "longitudinal_mean": {"r²SCAN": {"100 T nm": 0.26, "1000 T nm": 3.5}, "PBEsol": {"100 T nm": 0.62, "1000 T nm": 6.5}, "LAK": {"100 T nm": 0.26, "1000 T nm": 3.8}, "HSE06": {"100 T nm": 0.24, "1000 T nm": 3.5}, "r²SCAN with spin–orbit coupling": {"100 T nm": 0.2, "1000 T nm": 3.2}}, "in_r²SCAN_at_100_T_nm": {"field along x": {"current along x": 0.11, "current along y": 0.66, "current along z": 0.49}, "field along y": {"current along x": 1.1, "current along y": 0.43, "current along z": 1.5}, "field along z": {"current along x": 1.3, "current along y": 1.2, "current along z": 0.25}}}, "Fermi_surface": {"r²SCAN": {"rho_lambda_1e-16_ohm_m2": {"along a": 59.3, "along b": 161.0, "along c": 100.0, "mean": 90.7}, "mean_speed_1e5_m_s": 3.33, "ballistic_conductance_1e15_S_m2": {"(001)": 0.0709, "(100)": 0.109, "(010)": 0.054, "(110)": 0.0871, "(101)": 0.101, "(011)": 0.0674, "(111)": 0.0856}}, "PBEsol": {"rho_lambda_1e-16_ohm_m2": {"along a": 40.4, "along b": 119.0, "along c": 87.8, "mean": 67.4}, "mean_speed_1e5_m_s": 3.2, "ballistic_conductance_1e15_S_m2": {"(001)": 0.0874, "(100)": 0.156, "(010)": 0.0752, "(110)": 0.124, "(101)": 0.14, "(011)": 0.086, "(111)": 0.119}}, "LAK": {"rho_lambda_1e-16_ohm_m2": {"along a": 62.0, "along b": 171.0, "along c": 102.0, "mean": 94.4}, "mean_speed_1e5_m_s": 3.36, "ballistic_conductance_1e15_S_m2": {"(001)": 0.0693, "(100)": 0.105, "(010)": 0.0506, "(110)": 0.0833, "(101)": 0.0972, "(011)": 0.0647, "(111)": 0.082}}, "HSE06": {"rho_lambda_1e-16_ohm_m2": {"along a": 59.7, "along b": 155.0, "along c": 98.3, "mean": 89.9}, "mean_speed_1e5_m_s": 4.04, "ballistic_conductance_1e15_S_m2": {"(001)": 0.0729, "(100)": 0.11, "(010)": 0.0559, "(110)": 0.0876, "(101)": 0.101, "(011)": 0.0688, "(111)": 0.0859}}, "r²SCAN with spin–orbit coupling": {"rho_lambda_1e-16_ohm_m2": {"along a": 60.0, "along b": 161.0, "along c": 100.0, "mean": 91.2}, "mean_speed_1e5_m_s": 3.32, "ballistic_conductance_1e15_S_m2": {"(001)": 0.0709, "(100)": 0.108, "(010)": 0.0538, "(110)": 0.0865, "(101)": 0.1, "(011)": 0.0672, "(111)": 0.085}}}, "at_0_K": {"Hall_coefficient_1e-10_m3_C": {"r²SCAN": {"equal_mean_free_paths": {"field along a": -20.4, "field along b": -33.3, "field along c": 46.0, "mean": -2.58}, "equal_relaxation_times": {"field along a": -3.79, "field along b": -18.9, "field along c": 58.9, "mean": 12.1}}, "PBEsol": {"equal_mean_free_paths": {"field along a": -24.9, "field along b": -42.4, "field along c": -4.37, "mean": -23.9}, "equal_relaxation_times": {"field along a": -1.9, "field along b": -26.3, "field along c": 23.9, "mean": -1.42}}, "LAK": {"equal_mean_free_paths": {"field along a": -16.8, "field along b": -29.9, "field along c": 47.4, "mean": 0.237}, "equal_relaxation_times": {"field along a": -3.78, "field along b": -18.8, "field along c": 57.0, "mean": 11.5}}, "HSE06": {"equal_mean_free_paths": {"field along a": -17.1, "field along b": -31.4, "field along c": 41.2, "mean": -2.44}, "equal_relaxation_times": {"field along a": -4.5, "field along b": -20.1, "field along c": 43.7, "mean": 6.38}}, "r²SCAN with spin–orbit coupling": {"equal_mean_free_paths": {"field along a": -19.6, "field along b": -32.1, "field along c": 46.1, "mean": -1.86}, "equal_relaxation_times": {"field along a": -3.58, "field along b": -18.4, "field along c": 61.9, "mean": 13.3}}}, "largest_change_of_a_component_with_finer_meshes_and_sheets_in_r²SCAN": {"equal_mean_free_paths": {"1e-10_m3_C": 0.049, "percent_of_the_largest_component": 0.1}, "equal_relaxation_times": {"1e-10_m3_C": 0.14, "percent_of_the_largest_component": 0.2}}}, "copper_calculated_likewise": {"Hall_coefficient_at_295_K_1e-10_m3_C": {"with_the_phonons'_scattering": {"r²SCAN": -0.399, "PBEsol": -0.389, "RPBE": -0.477}, "equal_mean_free_paths": {"r²SCAN": -0.357, "PBEsol": -0.358, "LAK": -0.35, "HSE06": -0.375}, "equal_relaxation_times": {"r²SCAN": -0.452, "PBEsol": -0.453, "LAK": -0.444, "HSE06": -0.472}}, "transverse_magnetoresistance_at_100_T_nm_percent": {"r²SCAN": 0.027, "PBEsol": 0.027, "LAK": 0.027, "HSE06": 0.028}}, "structure_in_r²SCAN": {"conventional_cell": {"lengths_A": [8.698, 9.1962, 14.9741], "angles_deg": [90.0, 90.0, 90.0]}, "primitive_vectors_A": [[0.0, 4.5981, 7.487], [4.349, 0.0, 7.487], [4.349, 4.5981, 0.0]], "fractional_sites": [["Li", 0.166, 0.166, 0.834], ["Li", 0.834, 0.834, 0.166], ["Sr", 0.25, 0.25, 0.25], ["Sr", 0.75, 0.75, 0.75], ["Sr", 0.2586, 0.7414, 0.2586], ["Sr", 0.7414, 0.2586, 0.7414], ["Ge", 0.3341, 0.3341, 0.6659], ["Ge", 0.6659, 0.6659, 0.3341], ["Ge", 0.833, 0.3324, 0.167], ["Ge", 0.3324, 0.833, 0.6676], ["Ge", 0.167, 0.6676, 0.833], ["Ge", 0.6676, 0.167, 0.3324]]}, "notes_on_the_results": {"doubts": ["The mean Hall coefficient's sign depends on the scattering: r²SCAN's for equal paths is the opposite of that for equal times, and so may be wrong.", "In r²SCAN its bands' parts of the mean Hall coefficient for equal paths nearly cancel, so unequal scattering could change even its sign.", "In r²SCAN its ρλ differs 2.7-fold between directions, so a polycrystal's Hall coefficient can lie far from this mean."]}, "run_times": ["r²SCAN relaxation of the crystal, with a search for lower electronic states, in our DFT code (12 atoms): 284 s on 32 vCPUs (Intel Xeon).", "r²SCAN Fermi sheets at 295 K, with their orbits in a magnetic field, in our DFT code (12 atoms): 254 s on 16 vCPUs (Intel Xeon).", "r²SCAN Fermi sheets at 0 K, with their orbits in a magnetic field, in our DFT code, 2 runs (12 atoms): 67 to 128 s each on 16 vCPUs (Intel Xeon).", "PBEsol Fermi sheets at 295 K, with their orbits in a magnetic field, in our DFT code (12 atoms): 167 s on 16 vCPUs (Intel Xeon).", "PBEsol Fermi sheets at 0 K, with their orbits in a magnetic field, in our DFT code (12 atoms): 35 s on 16 vCPUs (Intel Xeon).", "LAK Fermi sheets at 295 K, with their orbits in a magnetic field, in our DFT code (12 atoms): 78 s on 16 vCPUs (Intel Xeon).", "LAK Fermi sheets at 0 K, with their orbits in a magnetic field, in our DFT code (12 atoms): 29 s on 16 vCPUs (AMD EPYC).", "HSE06 Fermi sheets at 295 K, with their orbits in a magnetic field, in our DFT code (12 atoms): 87 s on 16 vCPUs (Intel Xeon).", "HSE06 Fermi sheets at 0 K, with their orbits in a magnetic field, in our DFT code (12 atoms): 67 s on 16 vCPUs (AMD EPYC).", "r²SCAN with spin–orbit coupling Fermi sheets at 295 K, with their orbits in a magnetic field, in our DFT code (12 atoms): 131 s on 16 vCPUs (Intel Xeon).", "r²SCAN with spin–orbit coupling Fermi sheets at 0 K, with their orbits in a magnetic field, in our DFT code (12 atoms): 155 s on 16 vCPUs (Intel Xeon)."]}